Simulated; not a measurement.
{"formula": "LaRhBr", "space_group": "R-3m", "property": "electric field gradients and quadrupole couplings", "method": {"name": "r²SCAN+rVV10", "program": "dft", "known_error": "These runs use's own PAW data, which differ from the ground state's."}, "notes": ["The gradients are for atoms at rest. Vzz is the tensor's principal value of largest size. A coupling is the size of eQVzz/h, for the isotope's tabulated quadrupole moment Q (Stone, IAEA, INDC(NDS)-0833, 2021)."], "caution": "Some of these results are doubtful; see the notes after them.", "structure": {"cell": {"a": 4.335, "c": 31.447}, "sites": [["La", "6c", 0, 0, 0.0601], ["Rh", "6c", 0, 0, 0.335], ["Br", "6c", 0, 0, 0.2141]], "relaxed_in": "r²SCAN+rVV10", "starting_structure": "a calculated one from the Alexandria database"}, "values": {"sites": {"La": {"Vzz_1e21_V_per_m2": -4.94, "asymmetry": 0.0, "isotope": "139La", "quadrupole_coupling_size_MHz": 24.6, "highest_NQR_line_MHz": 5.27}, "Rh": {"Vzz_1e21_V_per_m2": 3.35, "asymmetry": 0.0}, "Br": {"Vzz_1e21_V_per_m2": -0.83, "asymmetry": 0.0, "Vzz_axis": "along c", "isotope": "79Br", "quadrupole_coupling_size_MHz": 6.2, "highest_NQR_line_MHz": 3.1}}}, "ground_state": {"method": "r²SCAN+rVV10", "program": "dft", "energy_above_hull_meV_per_atom": 32, "magnetic_order": "none"}, "notes_on_the_results": {"notes": ["By Löwdin's projections in the DFT code, Br's p orbital along the axis of Vzz holds 1.79 electrons, and the two across it 1.79 each on average. These counts move charge from anions to cations, so they compare only between sites with like neighbours, and to about 0.03 electron. In our tests an imbalance of under 0.2 electron followed the gradient poorly.", "At La and Rh, a coarser mesh of k-points may change the gradient by up to a quarter, or by 0.04 × 10²¹ V/m² where it is small.", "The remaining notes are on the crystal's structure and ground state.", "The ground state's bands, in r²SCAN+rVV10, touch or overlap only slightly, and that functional can close a real gap."]}, "run_times": {"this_property": ["r²SCAN+rVV10 single point with electric field gradients (6 atoms, 2,700 k-points): 68 s on 4 vCPUs (Intel Xeon).", "r²SCAN+rVV10 single point with electric field gradients on a coarser k-mesh as a check (6 atoms, 1,250 k-points): 16 s on 4 vCPUs (Intel Xeon).", "r²SCAN+rVV10 single point (6 atoms, 675 k-points): 34 s on 4 vCPUs (Intel Xeon).", "Together these used 7.9 vCPU-minutes."]}}